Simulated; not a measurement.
{"formula": "Ca2MgNi2", "space_group": "Immm", "property": "optical response and colour of a metal", "method": {"name": "r²SCAN", "program": "dft", "known_error": "In our tests on 21 metals, its reflectance near 633 nm missed the measured one by 4 percentage points in the median, but by 19 to 28 in copper, TiN and AuAl₂, and in an earlier test by 38 in VN."}, "notes": ["The spectrum is that of independent particles, without local fields or spin–orbit coupling. The free electrons' damping isn't calculated, but taken as 0.1 eV. The transitions between bands are smeared by 0.1 eV, and their lifetimes, which would smooth peaks and dips, are left out.", "A reflectance is a flat surface's at normal incidence, and the colour is that of its mirror reflection in daylight. They and ε are means over polarisations. The film is free-standing and has that mean ε, and the sunlight is AM1.5G. The sphere is far smaller than the wavelength, and a value for a range is a mean over photon energy. The dip is the lowest clear local minimum from 390 to 750 nm, and its place is only rough.", "The lowest plasmon is taken as the first energy at which ε₁ rises through zero with an ε₂ under 2, or under 5 if that zero is sharp. The strongest peak of energy loss can lie far higher."], "values": {"unscreened_plasma_energy_of_free_electrons_eV": 4.38, "least_unscreened_plasma_energy_over_polarisations_eV": 3.74, "polarisation_of_plasmon_and_onset": "along b", "lowest_plasmon_eV": 6.86, "interband_onset_eV": null, "reflectance_percent": {"450 nm": 57, "550 nm": 58, "633 nm": 57, "650 nm": 56}, "permittivity_at_633_nm": {"ε1": -5.1, "ε2": 18}, "dip_in_reflectance": {"wavelength_nm": 660, "reflectance_percent": 56}, "interband_ε2": {"0.5 eV": 26, "0.75 eV": 39, "1 eV": 25, "1.25 eV": 22, "1.5 eV": 20, "2 eV": 17, "3 eV": 9.0, "5 eV": 1.9}, "plasmonic_quality_−ε1/ε2_at_633_nm": 0.29, "colour_CIELAB": {"L*": 81, "a*": -1, "b*": 0, "C*": 1}, "sunlight_absorbed_by_an_opaque_piece_percent": 39, "daylight_through_a_10_nm_film_percent": 28, "width_of_hyperbolic_range_eV": 0.0, "absorption_of_a_small_sphere_in_water_um2_per_um3": {"400 to 700 nm": 19, "700 to 1350 nm": 6.6}, "mean_interband_ε2_from_800_to_2500_nm": 27}, "structure": {"cell": {"a": 4.168, "b": 5.65, "c": 8.873}, "sites": [["Ca", "4i", 0, 0, 0.2982], ["Mg", "2b", 0, 0.5, 0.5], ["Ni", "4g", 0, 0.2927, 0]], "relaxed_in": "r²SCAN", "starting_structure": "a calculated one from the Open Quantum Materials Database"}, "ground_state": {"method": "r²SCAN", "program": "dft", "energy_above_hull_meV_per_atom": 39, "magnetic_order": "none"}, "notes_on_the_results": {"notes": ["The free electrons' plasma energy is 4.38 eV (4.6 along a, 4.8 along b and 3.7 along c). The plasmon is given for light polarised along b, where the crystal conducts best. With the transitions between bands, the lowest plasmon lies at 6.86 eV, where that polarisation's ε₁ rises through zero and ε₂, with the free electrons' part, is 1.5. By axis, the lowest plasmons are: 6.00 eV along a, 6.86 eV along b and 7.97 eV (a zero at 0.62 eV is too damped) along c.", "Up to 8 eV, the mean ε₂ of the transitions between bands has a local peak of 41 at 0.7 eV. For light polarised along b, the ε₂ of the transitions between bands is already over 1 at 0.3 eV, the lowest energy that is looked at, so no onset is given. A clear window, in which it stays under 1 just above the plasmon, is looked for only where the plasmon lies under 5 eV.", "At 633 nm, by axis, ε is −2.6 + 19i along a, −11 + 22i along b and −1.3 + 12i along c. Depending on the polarisation, it reflects 56% along a, 67% along b and 48% along c, a contrast of 19 points.", "Between 0.5 and 5 eV, a small sphere of it in water absorbs with its most prominent peak at 4.64 eV, where its cross-section for each volume is 211 μm² per μm³ and ε is −3.0 + 1.5i. The sphere's plasmon needs ε₁ near −3.5 and a small ε₂.", "From 2.27 eV to 3.15 eV, ε₁ is negative for one polarisation and positive for another, and that is the widest of several such stretches. But to count as hyperbolic it has to be larger in size than ε₂ in both, and no such range is 0.05 eV wide. Within that stretch it comes nearest at 2.56 eV, where ε is −9.1 + 13i along a, −10 + 9.0i along b and 2.6 + 10i along c."]}, "run_times": {"this_property": ["r²SCAN single point with independent-particle optics (5 atoms, 576 k-points, 51 empty bands): 22 min on 4 vCPUs (AMD EPYC)."]}}